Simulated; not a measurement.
{"material": "amorphous SiO₂/largely crystalline HfO₂ with an oxide layer of 75% Ti and 25% Tc", "family": "dipole layers between amorphous silica and largely crystalline hafnia", "design": {"dopant": "Tc", "codopant": "Ti", "share": 75}, "added_cations_1e14_per_cm2": {"Tc": 1.81, "Ti": 5.44}, "method": "Learned potentials made this structure. NEP89 quenched the two films, and PET-MAD relaxed them, and then, with every mass set to 25 u, melted the middle of the stack at 5000 K, held it at 3200 K for 4.5 ps, cooled it to 1400 K in 9 ps and then to 100 K, and relaxed it. r²SCAN at 500 eV (PAW, Γ point, dipole correction) then relaxed it for up to 12 steps, towards 0.12 eV/Å. Atoms tagged 0 stayed where the potentials put them, and those tagged 2 moved as one body. The undoped stacks' and crystalline oxides' values were calculated beforehand in the DFT code, with the same PAW files. A threshold shift is the vacuum step of a blank, which is the same stack with a layer of HfO₂, less this stack's. In trials with Tc alone, no chain of bonds joined the silica to the hafnia in 8 of 11 cells. The shift of such a cell is that of two separate faces with the oxide between them, and not of a bonded gate stack.", "check_against_measurements": "This method missed its check: for six elements, differences between mean shifts were 0.32 V off, where 0.25 was allowed and predicting no change gives 0.44. That supports a large change's direction, and not its size. The other quantities are unchecked. No measured shift was compared for Tc. Measured with Ti alone, in other stacks: about +0.25 V for 1 nm of its oxide (Maeng et al., Applied Physics Letters 96, 082905, 2010).", "limits": "There is no silicon channel, gate metal or fixed charge, and the layer was put at the interface by hand. The potentials have no explicit long-range electrostatics. PET-MAD's energies favour large dipoles more than r²SCAN's do, so it probably exaggerates differences between layers. The slab's free faces can set its gap. The melt's height is fixed by an assumed volume for each oxide, which the added thickness mostly repeats.", "note": "This is one small glass. Its step scatters from glass to glass by 0.6 to 1.2 V, depending on the layer, so only the mean of many is a prediction. A state's shares are as the DFT code divides it among the atoms, and another division would give other shares.", "zero_of_the_shifts": "The blank only adds HfO₂ to HfO₂, which should shift nothing, yet its vacuum step lies 0.26 ± 0.05 V from that of the stack with no layer, for an unknown cause. So the zero of these shifts is unsure by about that much, and those from the blank were mostly more negative than the measured ones.", "threshold_shift_of_all_cells_V": {"mean": -0.349, "standard_error": 0.079, "cells": 114, "mean_from_the_stack_with_no_layer": -0.101}, "r2SCAN": {"vacuum_step_hafnia_less_silica_eV": -2.369, "slab_gap_eV": 0.704, "highest_filled_state_shares": {"O": 0.92, "Si": 0.01, "Hf": 0.07, "Ti": 0.01, "Tc": 0.0}, "lowest_empty_state_shares": {"O": 0.46, "Si": 0.0, "Hf": 0.03, "Ti": 0.01, "Tc": 0.5}, "threshold_shift_V": 0.446, "largest_force_left_eV_per_angstrom": 0.079, "dopants": {"Tc": {"effective_coordination_number": 4.47, "oxygen_bond_angstrom": 1.782, "share_of_its_oxygens_on_Si": 0.1, "share_of_its_oxygens_on_Hf": 0.4}, "Ti": {"effective_coordination_number": 4.25, "oxygen_bond_angstrom": 1.873, "share_of_its_oxygens_on_Si": 0.42, "share_of_its_oxygens_on_Hf": 0.5}}, "Si_O_Si_bridges": 42, "oxygens_on_one_Si": 13, "O_O_bonds": 0}, "structure_from_the_learned_potentials": {"cell_angstrom": [10.5, 10.5, 30.0], "elements": "O O O O O Si O Si O O O O Si O Si O Si O Si O O O O Si O Si Si Si O Si O O O Si O Si Si O Si Si O O Si O O Si O Si O O O O O O O Si Si O O O O Si O O O O O O Si O O Si O O O O Hf O Hf Hf Hf Hf O O O O O O O Hf O O O O O O Hf O Hf Hf O O O O O O Hf O O O O Hf O Hf O O O Hf O Hf O O O O Hf O O O O O Hf Hf Hf O O Hf Hf O O Hf O Hf Hf Hf Ti Ti Ti Tc O O Ti O Ti O O O O O O O O Tc O O Ti O O O O O O", "tags": "111010001010100110011111111010010001111111010010001100111010000001000010112111222221212221211121221211112122112121212222221122122212111112112112111111111111111111111111111", "positions_angstrom": [[3.498, 2.126, 9.892], [2.404, 7.827, 10.138], [4.725, 4.974, 12.566], [7.817, 4.798, 8.191], [8.235, 2.799, 11.264], [1.522, 1.25, 6.44], [5.402, 3.393, 7.934], [4.64, 0.647, 6.571], [2.864, 6.775, 17.144], [2.52, 8.545, 5.62], [4.017, 4.803, 9.976], [1.077, 5.396, 6.92], [4.242, 0.725, 9.577], [9.558, 6.74, 8.152], [8.636, 4.002, 7.034], [9.301, 1.263, 9.577], [2.378, 7.721, 11.759], [3.071, 0.876, 6.326], [10.462, 2.067, 8.793], [1.253, 8.634, 12.479], [8.647, 6.176, 17.123], [7.62, 6.885, 9.813], [3.151, 8.795, 18.572], [8.662, 4.32, 11.662], [8.956, 2.015, 14.715], [8.932, 9.515, 12.335], [3.785, 8.177, 17.184], [1.106, 8.886, 6.337], [7.521, 5.46, 12.045], [4.436, 5.568, 5.939], [0.708, 10.421, 5.877], [0.857, 2.695, 10.03], [4.964, 9.688, 5.937], [10.241, 6.297, 6.732], [1.336, 2.779, 5.834], [5.181, 8.11, 12.902], [3.475, 4.874, 11.545], [7.874, 0.318, 11.934], [2.202, 2.306, 10.879], [9.099, 1.336, 11.216], [2.461, 6.108, 11.912], [9.363, 5.023, 10.34], [2.011, 4.146, 6.467], [10.018, 10.175, 11.316], [1.316, 8.785, 7.964], [4.153, 4.334, 8.418], [10.193, 1.733, 12.454], [5.995, 3.208, 6.409], [0.04, 7.7, 5.954], [4.352, 5.691, 7.559], [9.539, 4.175, 13.01], [8.39, 8.037, 12.09], [7.597, 3.036, 6.304], [9.241, 5.176, 6.065], [3.007, 10.203, 9.474], [9.951, 2.778, 13.745], [7.382, 6.956, 11.396], [9.753, 3.099, 7.775], [5.909, 7.538, 11.592], [5.626, 4.54, 5.544], [3.855, 8.33, 7.859], [4.02, 8.399, 6.229], [4.667, 7.1, 5.493], [5.421, 1.825, 5.805], [1.115, 1.322, 7.985], [5.71, 2.192, 12.974], [2.792, 3.655, 7.82], [5.012, 0.698, 8.155], [2.661, 8.774, 8.881], [3.067, 4.83, 5.425], [2.572, 3.558, 11.817], [8.626, 5.834, 9.12], [3.91, 6.087, 19.231], [2.102, 5.621, 20.915], [2.137, 2.009, 24.574], [2.175, 0.411, 20.909], [5.935, 6.678, 19.166], [7.714, 7.88, 19.479], [7.387, 8.407, 24.147], [2.135, 5.821, 23.052], [0.386, 8.408, 24.15], [0.387, 3.157, 24.149], [7.387, 6.934, 22.759], [3.898, 0.961, 19.133], [0.386, 9.659, 22.565], [5.626, 5.148, 17.604], [0.387, 1.686, 22.759], [5.637, 7.262, 24.573], [0.387, 4.408, 22.567], [7.35, 3.866, 20.546], [9.134, 9.701, 24.52], [2.06, 0.95, 11.775], [3.896, 9.114, 15.92], [5.399, 8.311, 20.376], [9.135, 2.009, 24.573], [3.671, 1.993, 14.831], [3.887, 8.407, 24.15], [7.385, 1.684, 22.759], [3.817, 9.652, 20.421], [5.636, 5.82, 23.051], [9.328, 5.692, 20.887], [5.409, 2.998, 20.182], [5.692, 5.43, 20.918], [0.135, 8.149, 19.204], [2.136, 7.26, 24.575], [3.338, 3.682, 18.497], [5.635, 0.571, 23.049], [9.136, 7.26, 24.575], [5.591, 0.32, 20.973], [9.051, 10.373, 20.799], [3.884, 4.407, 22.568], [0.488, 9.702, 20.446], [7.386, 9.658, 22.563], [2.016, 7.042, 19.302], [3.884, 9.657, 22.566], [0.556, 0.689, 19.112], [2.134, 9.702, 24.523], [2.135, 0.572, 23.05], [0.386, 6.935, 22.76], [9.136, 0.572, 23.048], [5.636, 2.011, 24.574], [5.635, 4.452, 24.525], [0.561, 5.652, 18.875], [9.254, 3.09, 20.506], [7.386, 3.156, 24.15], [3.886, 1.685, 22.76], [2.169, 3.041, 20.654], [3.886, 6.933, 22.763], [7.384, 4.408, 22.566], [2.133, 4.452, 24.526], [3.819, 4.375, 20.395], [9.136, 5.821, 23.05], [7.161, 9.58, 20.409], [7.888, 8.745, 15.718], [5.76, 9.535, 13.468], [5.996, 9.055, 15.579], [0.43, 4.277, 20.409], [9.136, 4.45, 24.523], [2.102, 1.378, 17.057], [8.522, 0.173, 15.532], [5.637, 9.702, 24.522], [9.333, 1.953, 18.601], [9.24, 6.608, 18.967], [3.886, 3.156, 24.151], [0.938, 10.471, 12.849], [5.976, 0.699, 12.407], [3.788, 5.01, 17.217], [2.164, 2.196, 15.504], [1.391, 0.656, 14.489], [2.178, 8.38, 20.803], [7.527, 4.78, 16.933], [9.547, 9.84, 13.784], [5.519, 5.255, 14.213], [9.053, 0.475, 17.372], [6.57, 0.422, 15.563], [0.599, 3.058, 18.69], [8.477, 3.333, 17.428], [5.238, 0.344, 10.767], [5.555, 7.197, 14.215], [6.988, 4.744, 15.169], [5.396, 7.851, 17.465], [5.649, 1.536, 18.879], [7.394, 1.966, 19.537], [7.52, 5.237, 19.118], [2.006, 1.896, 19.159], [4.282, 4.999, 15.421], [2.379, 3.771, 16.249], [5.607, 2.253, 17.399], [6.37, 10.416, 18.607], [0.867, 3.107, 14.454], [3.68, 8.347, 12.491]]}, "structure_after_r2SCAN": {"cell_angstrom": [10.5, 10.5, 30.0], "elements": "O O O O O Si O Si O O O O Si O Si O Si O Si O O O O Si O Si Si Si O Si O O O Si O Si Si O Si Si O O Si O O Si O Si O O O O O O O Si Si O O O O Si O O O O O O Si O O Si O O O O Hf O Hf Hf Hf Hf O O O O O O O Hf O O O O O O Hf O Hf Hf O O O O O O Hf O O O O Hf O Hf O O O Hf O Hf O O O O Hf O O O O O Hf Hf Hf O O Hf Hf O O Hf O Hf Hf Hf Ti Ti Ti Tc O O Ti O Ti O O O O O O O O Tc O O Ti O O O O O O", "tags": "111010001010100110011111111010010001111111010010001100111010000001000010112111222221212221211121221211112122112121212222221122122212111112112112111111111111111111111111111", "positions_angstrom": [[3.48, 2.117, 9.888], [2.386, 7.801, 10.117], [4.7, 4.97, 12.48], [7.817, 4.798, 8.191], [8.184, 2.805, 11.226], [1.522, 1.25, 6.44], [5.402, 3.393, 7.934], [4.64, 0.647, 6.571], [2.779, 6.696, 17.014], [2.52, 8.545, 5.62], [3.969, 4.799, 9.965], [1.077, 5.396, 6.92], [4.235, 0.724, 9.565], [9.558, 6.74, 8.152], [8.636, 4.002, 7.034], [9.288, 1.26, 9.555], [2.327, 7.688, 11.728], [3.071, 0.876, 6.326], [10.462, 2.067, 8.793], [1.198, 8.607, 12.445], [8.576, 6.053, 16.955], [7.596, 6.883, 9.778], [3.065, 8.717, 18.436], [8.61, 4.322, 11.643], [8.909, 1.957, 14.665], [8.886, 9.502, 12.266], [3.691, 8.097, 17.043], [1.106, 8.886, 6.337], [7.458, 5.459, 12.014], [4.436, 5.568, 5.939], [0.708, 10.421, 5.877], [0.836, 2.697, 10.036], [4.964, 9.688, 5.937], [10.241, 6.297, 6.732], [1.336, 2.779, 5.834], [5.131, 8.096, 12.828], [3.412, 4.858, 11.511], [7.85, 0.315, 11.881], [2.182, 2.294, 10.863], [9.051, 1.352, 11.175], [2.392, 6.078, 11.9], [9.35, 5.036, 10.354], [2.011, 4.146, 6.467], [9.998, 10.143, 11.27], [1.316, 8.785, 7.964], [4.153, 4.334, 8.418], [10.146, 1.721, 12.405], [5.995, 3.208, 6.409], [0.04, 7.7, 5.954], [4.352, 5.691, 7.559], [9.462, 4.156, 13.004], [8.315, 8.035, 12.053], [7.597, 3.036, 6.304], [9.241, 5.176, 6.065], [3.011, 10.189, 9.5], [9.893, 2.749, 13.705], [7.323, 6.949, 11.348], [9.753, 3.099, 7.775], [5.844, 7.533, 11.512], [5.626, 4.54, 5.544], [3.855, 8.33, 7.859], [4.02, 8.399, 6.229], [4.667, 7.1, 5.493], [5.421, 1.825, 5.805], [1.115, 1.322, 7.985], [5.686, 2.227, 12.936], [2.792, 3.655, 7.82], [5.012, 0.698, 8.155], [2.661, 8.774, 8.881], [3.067, 4.83, 5.425], [2.544, 3.53, 11.826], [8.626, 5.834, 9.12], [3.834, 5.983, 19.103], [2.026, 5.483, 20.758], [2.066, 1.849, 24.417], [2.121, 0.248, 20.782], [5.862, 6.558, 19.0], [7.642, 7.762, 19.312], [7.316, 8.247, 23.99], [2.065, 5.661, 22.895], [0.316, 8.248, 23.993], [0.316, 2.997, 23.992], [7.316, 6.774, 22.602], [3.854, 0.837, 18.987], [0.315, 9.499, 22.408], [5.554, 5.068, 17.448], [0.317, 1.526, 22.603], [5.567, 7.102, 24.416], [0.316, 4.248, 22.41], [7.299, 3.754, 20.388], [9.064, 9.541, 24.364], [2.019, 0.926, 11.75], [3.804, 9.044, 15.789], [5.341, 8.194, 20.231], [9.065, 1.849, 24.416], [3.623, 1.985, 14.694], [3.817, 8.247, 23.994], [7.315, 1.524, 22.602], [3.734, 9.503, 20.287], [5.565, 5.66, 22.894], [9.231, 5.542, 20.729], [5.359, 2.867, 20.054], [5.634, 5.294, 20.755], [0.058, 8.03, 19.057], [2.066, 7.1, 24.419], [3.301, 3.57, 18.357], [5.565, 0.411, 22.892], [9.066, 7.1, 24.418], [5.529, 0.19, 20.798], [8.987, 10.234, 20.646], [3.814, 4.247, 22.411], [0.43, 9.58, 20.286], [7.315, 9.498, 22.407], [1.934, 6.915, 19.147], [3.814, 9.497, 22.409], [0.492, 0.598, 18.987], [2.063, 9.542, 24.367], [2.065, 0.412, 22.893], [0.316, 6.775, 22.603], [9.066, 0.412, 22.891], [5.566, 1.851, 24.417], [5.565, 4.292, 24.369], [0.48, 5.528, 18.726], [9.197, 2.961, 20.37], [7.316, 2.996, 23.993], [3.816, 1.525, 22.604], [2.099, 2.91, 20.47], [3.815, 6.773, 22.606], [7.314, 4.248, 22.409], [2.063, 4.292, 24.37], [3.748, 4.255, 20.23], [9.066, 5.661, 22.894], [7.105, 9.433, 20.27], [7.796, 8.679, 15.608], [5.71, 9.516, 13.392], [5.914, 9.027, 15.487], [0.362, 4.15, 20.258], [9.065, 4.29, 24.366], [2.123, 1.326, 16.968], [8.457, 0.098, 15.444], [5.566, 9.542, 24.366], [9.253, 1.826, 18.48], [9.165, 6.486, 18.797], [3.816, 2.996, 23.994], [0.892, 10.433, 12.771], [5.961, 0.725, 12.39], [3.689, 4.916, 17.037], [2.122, 2.139, 15.382], [1.336, 0.643, 14.454], [2.106, 8.227, 20.658], [7.452, 4.656, 16.79], [9.502, 9.814, 13.718], [5.487, 5.228, 14.103], [8.985, 0.327, 17.294], [6.51, 0.388, 15.479], [0.508, 2.97, 18.502], [8.383, 3.197, 17.324], [5.235, 0.359, 10.761], [5.514, 7.168, 14.128], [6.931, 4.62, 15.036], [5.299, 7.775, 17.346], [5.575, 1.373, 18.792], [7.338, 1.823, 19.435], [7.454, 5.124, 18.958], [1.912, 1.833, 18.913], [4.206, 4.97, 15.267], [2.324, 3.739, 16.141], [5.565, 2.186, 17.348], [6.332, 10.308, 18.42], [0.817, 3.091, 14.389], [3.619, 8.319, 12.468]]}, "run_times": ["melt and quench of 2 cells with the learned potential PET-MAD, 64 runs (171 atoms): 2,274 to 5,690 s each on 4 vCPUs (AMD EPYC, Intel Xeon).", "r²SCAN relaxation, 128 runs (171 atoms): 137 to 883 s each on 16 vCPUs (AMD EPYC, Intel Xeon).", "HSE06 single point, 3 runs (171 atoms): 1,009 to 1,162 s each on 16 vCPUs (AMD EPYC)."]}